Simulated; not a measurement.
{"formula": "Ba2Pt3Ga", "space_group": "Pmm2", "property": "optical response and colour of a metal", "method": {"name": "r²SCAN", "program": "dft", "known_error": "In our tests on 21 metals, its reflectance near 633 nm missed the measured one by 4 percentage points in the median, but by 19 to 28 in copper, TiN and AuAl₂, and in an earlier test by 38 in VN."}, "notes": ["The spectrum is that of independent particles, without local fields or spin–orbit coupling. The free electrons' damping isn't calculated, but taken as 0.1 eV. The transitions between bands are smeared by 0.1 eV, and their lifetimes, which would smooth peaks and dips, are left out.", "A reflectance is a flat surface's at normal incidence, and the colour is that of its mirror reflection in daylight. They and ε are means over polarisations. The film is free-standing and has that mean ε, and the sunlight is AM1.5G. The sphere is far smaller than the wavelength, and a value for a range is a mean over photon energy. The dip is the lowest clear local minimum from 390 to 750 nm, and its place is only rough.", "The lowest plasmon is taken as the first energy at which ε₁ rises through zero with an ε₂ under 2, or under 5 if that zero is sharp. The strongest peak of energy loss can lie far higher."], "structure": {"cell": {"a": 4.29, "b": 4.61, "c": 7.945}, "sites": [["Ba", "1a", 0, 0, 0], ["Ba", "1c", 0.5, 0, 0.4615], ["Pt", "1b", 0, 0.5, 0.3243], ["Pt", "1b", 0, 0.5, 0.6532], ["Pt", "1d", 0.5, 0.5, 0.1193], ["Ga", "1d", 0.5, 0.5, 0.8123]], "relaxed_in": "r²SCAN", "starting_structure": "a calculated one from the Alexandria database"}, "values": {"unscreened_plasma_energy_of_free_electrons_eV": 3.23, "least_unscreened_plasma_energy_over_polarisations_eV": 2.56, "polarisation_of_plasmon_and_onset": "along c", "lowest_plasmon_eV": 6.83, "interband_onset_eV": null, "reflectance_percent": {"450 nm": 44, "550 nm": 43, "633 nm": 41, "650 nm": 41}, "permittivity_at_633_nm": {"ε1": 3.2, "ε2": 12}, "dip_in_reflectance": {"wavelength_nm": 620, "reflectance_percent": 41}, "interband_ε2": {"0.5 eV": 32, "0.75 eV": 22, "1 eV": 21, "1.25 eV": 15, "1.5 eV": 14, "2 eV": 12, "3 eV": 10, "5 eV": 5.4}, "colour_CIELAB": {"L*": 71, "a*": -2, "b*": -1, "C*": 2}, "sunlight_absorbed_by_an_opaque_piece_percent": 54, "daylight_through_a_10_nm_film_percent": 35, "width_of_hyperbolic_range_eV": 0.0, "absorption_of_a_small_sphere_in_water_um2_per_um3": {"400 to 700 nm": 15, "700 to 1350 nm": 6.7}, "mean_interband_ε2_from_800_to_2500_nm": 20}, "ground_state": {"method": "r²SCAN", "program": "dft", "energy_above_hull_meV_per_atom": 75, "magnetic_order": "none"}, "notes_on_the_results": {"notes": ["The free electrons' plasma energy is 3.23 eV (3.4 along a, 2.6 along b and 3.6 along c). The plasmon is given for light polarised along c, where the crystal conducts best. With the transitions between bands, the lowest plasmon lies at 6.83 eV, where that polarisation's ε₁ rises through zero and ε₂, with the free electrons' part, is 1.9. By axis, the lowest plasmons are: none under 8 eV (a zero at 0.80 eV is too damped) along a, none under 8 eV (a zero at 0.87 eV is too damped) along b and 6.83 eV along c.", "For light polarised along c, the ε₂ of the transitions between bands is already over 1 at 0.3 eV, the lowest energy that is looked at, so no onset is given. A clear window, in which it stays under 1 just above the plasmon, is looked for only where the plasmon lies under 5 eV.", "At 633 nm, by axis, ε is 2.9 + 14i along a, 7.4 + 4.8i along b and −0.81 + 17i along c. Depending on the polarisation, it reflects 44% along a, 27% along b and 52% along c, a contrast of 25 points.", "The absorption of a small sphere of it in water has no strong, clear peak between 0.5 and 5 eV, but rises to 95 μm² per μm³ by 5 eV. The sphere's plasmon needs ε₁ near −3.5 and a small ε₂.", "From 0.80 eV to 4.86 eV, ε₁ is negative for one polarisation and positive for another, and that is the widest of several such stretches. But to count as hyperbolic it has to be larger in size than ε₂ in both, and no such range is 0.05 eV wide. Within that stretch it comes nearest at 3.82 eV, where ε is −2.8 + 10i along a, 5.1 + 9.9i along b and −4.2 + 8.2i along c."]}, "run_times": {"this_property": ["r²SCAN single point with independent-particle optics (6 atoms, 392 k-points, 196-point k-mesh for the optics, 113 bands, k·p interpolation between the k-points): 68 s on 4 vCPUs (AMD EPYC)."]}}